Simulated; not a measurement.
{"formula": "Pd5AuAl6", "space_group": "Cmmm", "property": "plasma frequency and Fermi velocity", "method": {"name": "r²SCAN", "program": "The DFT code and BoltzTraP2 26.3.1", "known_error": "In our tests on 28 metals, its plasma frequencies missed the measured ones by 13% in the median and were mostly too high, most of all in the magnets Fe and FeSn, at 1.7 and 2.6 times the measured."}, "notes": ["BoltzTraP2 interpolated the bands from 2368 irreducible k-points. The sums over the Fermi surface are at 300 K, without spin–orbit coupling. The plasma frequency is Drude's, unscreened. All electrons are taken to have one mean free path λ, which isn't calculated. Correlations that make electrons heavier are left out."], "values": {"plasma_frequency_eV": 7.46, "rms_fermi_velocity_1e5_m_per_s": 10.8, "resistivity_times_mean_free_path_1e-16_ohm_m2": 9.79, "lowest_plasma_frequency_eV": 7.3, "highest_plasma_frequency_eV": 7.66, "resistivity_times_mean_free_path_along_best_axis_1e-16_ohm_m2": 9.28, "resistivity_times_mean_free_path_along_worst_axis_1e-16_ohm_m2": 10.3}, "structure": {"cell": {"a": 4.333, "b": 13.062, "c": 6.144}, "sites": [["Pd", "2a", 0, 0, 0], ["Pd", "4i", 0, 0.3363, 0], ["Pd", "4j", 0, 0.3308, 0.5], ["Au", "2d", 0, 0, 0.5], ["Al", "4l", 0, 0.5, 0.2447], ["Al", "8n", 0, 0.1697, 0.2459]], "relaxed_in": "r²SCAN", "starting_structure": "a calculated one from the Alexandria database"}, "ground_state": {"method": "r²SCAN", "program": "dft", "energy_above_hull_meV_per_atom": 46, "magnetic_order": "none"}, "notes_on_the_results": {"notes": ["The plasma frequency is 7.66 eV along a, 7.42 along c and 7.30 along b, with a root mean square of 7.46. On their own k-mesh, these sums have 0.26 states per eV and atom at the Fermi level.", "The resistivity times λ is 9.28 × 10⁻¹⁶ Ω m² along a, 9.86 along c and 10.3 along b, with a harmonic mean of 9.79.", "The remaining notes are on the crystal's structure and ground state.", "The crystal's relaxation began in space group P2/m with 12 atoms in the primitive cell, and ended within 0.03 Å of the higher symmetry of space group Cmmm."]}, "run_times": {"this_property": ["r²SCAN single point with band energies, 8 runs (12 atoms, 270 k-points): from 12 s (bands at 135 k-points) to 27 s (bands at 1,184 k-points) on 16 vCPUs (AMD EPYC), summing to 2.5 min.", "BoltzTraP2, band interpolation and Boltzmann transport, 4 runs (12 atoms, 6 bands): from 13 s (135 irreducible k-points) to 45 s (2,368 irreducible k-points) on 4 vCPUs (AMD EPYC), summing to 90 s.", "Together these used 45 vCPU-minutes."]}}